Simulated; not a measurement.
{"formula": "SrAg3F12", "space_group": "R-3c", "property": "relaxed structure and formation energy", "method": {"name": "r²SCAN", "program": "dft", "known_error": "On oxides and halides in our tests, it missed measured formation enthalpies by 0.07 eV per atom and volumes by 1% on average. Its competing phases and elements may have used any of our builds. Put on one zero, their energies agreed within 0.13 meV per atom in nine of ten, but about one magnetic run in fifty ended in another state."}, "notes": ["The hull is built from a list of measured and predicted phases of these elements, in the same method. Most of those were relaxed by a learned potential and then loosely by DFT, which in a few left the potential's cell as it was.", "In our tests the cohesive energies of 22 transition metals missed by 0.4 eV per atom on average, and a compound carries its elements' errors in proportion.", "The states at the Fermi level are averaged over about 0.1 eV.", "A label such as F1 counts that element's sites, in the structure's order.", "The formation energy is relative to fcc Ag, fcc Sr (ferromagnetic in r²SCAN, unlike the real metal; the moments lower that metal by about 8 meV per Sr atom) and F₂ molecules.", "Our list of phases has no other structure of this formula, so none was compared.", "Without a U, r²SCAN can turn an insulating oxide or halide with moments into a metal.", "r²SCAN can give a metal moments that are too large, or that the real one lacks, and can choose the wrong order."], "caution": "Some of these results are doubtful; see the notes after them.", "structure": {"cell": {"a": 10.175, "c": 14.577}, "sites": [["Ag", "18e", 0.3598, 0, 0.25], ["Sr", "6a", 0, 0, 0.25], ["F", "36f", 0.0379, 0.5179, 0.4181], ["F", "36f", 0.0807, 0.1794, 0.5906]], "relaxed_in": "r²SCAN", "before_relaxation": {"source": "a calculated one from the Alexandria database", "space_group": "R3c", "cell": {"a": 10.593, "c": 15.57}, "sites": [["Ag", "18b", 0.0025, 0.3515, 0], ["Sr", "6a", 0, 0, 0.468], ["F", "18b", 0.0472, 0.521, 0.1683], ["F", "18b", 0.0688, 0.1789, 0.3401], ["F", "18b", 0.1887, 0.0752, 0.6608], ["F", "18b", 0.1909, 0.3827, 0.663]]}}, "values": {"formation_energy_eV_per_atom": -1.644, "energy_above_hull_meV_per_atom": 58, "cohesive_energy_eV_per_atom": 2.95, "band_gap_eV": 0.0, "states_at_fermi_level_per_eV_per_atom": 0.57, "unenhanced_sommerfeld_coefficient_mJ_per_K2_per_mol_of_atoms": 1.34, "density_g_per_cm3": 4.87, "volume_Å3_per_atom": 13.62, "magnetic_order": "ferromagnetic", "kind_of_order_is_decided_in_this_method": false, "net_moment_μB_per_formula_unit": 1.0, "dimensions_of_bonding": 3, "is_polar": false, "nearest_neighbours_Å": {"Ag–F": 1.91, "Sr–F": 2.6}, "neighbours": {"Ag": "4 F (2 at 1.91 and 2 at 1.93 Å) [AgF₄ square]", "Sr": "12 F (6 at 2.60 and 6 at 2.81 Å)", "F1": "1 Ag at 1.93 Å and 1 Sr at 2.60 Å", "F2": "1 Ag at 1.91 Å and 1 Sr at 2.81 Å"}, "shortest_distances_of_other_pairs_Å": {"Ag–Sr": 3.66}, "lowest_mixture_of_other_formulas": [{"formula": "SrAg2F8", "space_group": "I-4", "share_of_atoms": 0.688, "formation_energy_eV_per_atom": -2.049, "structure_is_by_analogy": true}, {"formula": "AgF3", "space_group": "R-3c", "share_of_atoms": 0.25, "formation_energy_eV_per_atom": -1.162, "structure_is_from": "our own calculations"}, {"formula": "F2", "space_group": "C2/c", "share_of_atoms": 0.062, "formation_energy_eV_per_atom": -0.048, "structure_is_from": "the Materials Project"}], "energy_above_that_mixture_meV_per_atom": 58}, "notes_on_the_results": {"notes": ["DFT reaches this structure both by itself and after a learned potential has taken the relaxation's first steps. No distortion of lower symmetry was looked for, except any that an order of spins or orbitals brings, so the crystal may be unstable against one.", "In a separate calculation of its elastic constants at 0 K, a strain lowered the structure's energy, so it came out mechanically unstable. These values are for it undistorted.", "The crystal's relaxation began in space group R3c with 32 atoms in the primitive cell, and ended within 0.03 Å of the higher symmetry of space group R-3c.", "Through its 4 F, Ag shares an edge with 1 Sr, and corners with 2 Sr. Through its 12 F, Sr shares edges with 3 Ag, and corners with 6 Ag.", "The magnetic order is undecided, since a rougher run with opposed spins, which are slight within the atomic spheres, ended near or below parallel spins and wasn't followed up.", "Any gap is under 0.05 eV. Its Fermi level lies less than 0.1 eV below a gap of about 2.0 eV, with 2 holes between them for every 32 atoms."]}, "run_times": {"relaxation_and_ground_state": ["The learned potential PET-MAD, first guess at the structure, which DFT may not use (32 atoms): 23 s on 4 vCPUs (AMD EPYC).", "r²SCAN single point, 3 runs (32 atoms): from 36 s (80 k-points, light settings) to 71 s (3×3×3 k-mesh, spin-polarised) on 4 vCPUs (AMD EPYC), summing to 2.8 min.", "r²SCAN single point, 7 runs (spin-polarised, light settings): from 19 s (32 atoms, 100 k-points) to 60 s (32 atoms, 80 k-points) on 16 vCPUs (AMD EPYC), summing to 4.4 min.", "r²SCAN relaxation, 6 runs (32 atoms): from 18 s (50 k-points, spin-polarised, 2 steps) to 87 s (108 k-points, spin-polarised, 7 steps) on 16 vCPUs (AMD EPYC), summing to 4.2 min.", "r²SCAN single point with band energies, 2 runs (32 atoms, 200 k-points, spin-polarised): 70 s (bands at 38 k-points) and 1.7 min (bands at 101 k-points) on 16 vCPUs (AMD EPYC).", "Together these used 3.3 vCPU-hours."]}}